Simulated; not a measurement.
{"formula": "BaYb2NiO5", "space_group": "Immm", "property": "a calculation that gave no result", "of": {"calculation": "magnetocrystalline anisotropy", "settings": {"functional": "r2SCAN", "self-consistent": true}}, "method": {"name": "magnetocrystalline anisotropy, for the crystal as relaxed in r²SCAN+U (U = 2.4 eV on Ni)", "program": "dft"}, "notes": ["The remaining notes are on the crystal's structure and ground state.", "A real form can lie above another if it is made at high pressure or temperature. DFT can also misrank two forms, as r²SCAN puts rutile above anatase, and hcp Co above bcc.", "r²SCAN binds trivalent Yb too weakly, by about 0.6 eV for each Yb atom beyond its usual error, and divalent YbCl₂ by 0.4, in our tests against measurement. It also puts Yb's filled 4f levels too high, which narrows the gap of a compound of divalent Yb or closes it.", "Beside the open 4f shell of trivalent Ce, Eu or Yb, the gap in r²SCAN+U usually opens at the 4f levels, and was 4 to 8 times too narrow in our tests on five oxides.", "r²SCAN+U can choose the wrong magnetic order, or give one to a crystal that really has none."], "structure": {"cell": {"a": 3.748, "b": 5.688, "c": 11.195}, "sites": [["Ba", "2a", 0, 0, 0], ["Yb", "4j", 0.5, 0, 0.2968], ["Ni", "2c", 0.5, 0.5, 0], ["O", "2d", 0.5, 0, 0.5], ["O", "8l", 0, 0.2394, 0.3496]], "relaxed_in": "r²SCAN+U (U = 2.4 eV on Ni)", "starting_structure": "a measured one from the Crystallography Open Database"}, "ground_state": {"method": "r²SCAN+U", "program": "dft", "energy_above_hull_meV_per_atom": 21, "magnetic_order": "antiferromagnetic"}, "notes_on_the_results": {"notes": ["The anisotropy is not settled, since in r²SCAN the spins don't keep the calculated order.", "The remaining notes are on the crystal's structure and ground state.", "Another structure of this formula, a measured one (COD 1006038) in space group Pnma, lies 21 meV per atom below the crystal."]}, "run_times": {"this_calculation": ["r²SCAN single point with force-theorem magnetic anisotropy, stopped by an error (18 atoms, 4×4×4 k-mesh, spin-polarised): 7.4 min on 16 vCPUs (AMD EPYC).", "r²SCAN single point (18 atoms, 4×4×4 k-mesh, spin-polarised): 7.0 min on 16 vCPUs (AMD EPYC).", "r²SCAN single point (18 atoms, 180 k-points, spin-polarised): 9.8 min on 32 vCPUs (AMD EPYC).", "Together these used 9.1 vCPU-hours."]}}